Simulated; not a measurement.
{"formula": "CuGaO2", "space_group": "R-3m", "property": "the electronic and static permittivities, Born charges and optical vibrations at Γ", "method": {"name": "the dielectric response, starting from the crystal as relaxed in r²SCAN", "program": "our DFT code", "run_in": "r²SCAN", "as_run": ["Our DFT code calculated the response to a field and the vibrations at Γ by perturbation theory in r²SCAN, for the relaxed crystal. The k-mesh may be coarse for the vibrations. It wasn't refined further, since a small error in their forces would change the static permittivity by under 4%."], "by_quantity": ["birefringence: r²SCAN, of the electrons alone, at long wavelengths; in size", "refractive index: r²SCAN, of the electrons alone, at long wavelengths"], "in_general": "Perturbation theory gives the electronic permittivity and, except in most magnets, the Born charges. Where it can't take the ground state's functional, another stands in. Harmonic vibrations give the ions' part. Against measurements, r²SCAN's electronic permittivity was typically 5% off (HSE06's 2%), at worst 31% high or 66% low, and the top frequency 3%. Across 120 crystals, r²SCAN's static permittivity was typically 4% off below 20, and 21% above. Our DFT code gives the electrons' response and force constants. A repeat uses VASP. Our own scripts take slopes where runs give only forces or Berry phases, impose symmetry and sum rules, find the modes, and apply Gonze and Lee's formulas."}, "notes": ["Our DFT code calculated the response to a field and the vibrations at Γ by perturbation theory in r²SCAN, for the relaxed crystal. The k-mesh may be coarse for the vibrations. It wasn't refined further, since a small error in their forces would change the static permittivity by under 4%."], "values": {"electronic_permittivity": 5.47, "static_permittivity": 9.8, "refractive_index": 2.339, "birefringence": 0.308, "lowest_optical_vibration_at_Γ_in_cm⁻¹": 133, "highest_vibration_at_Γ_without_the_longitudinal_shift_in_cm⁻¹": 725, "highest_vibration_at_Γ_with_the_longitudinal_shift_in_cm⁻¹": 755}, "structure": {"cell": {"a": 2.966, "c": 17.149}, "sites": [["Cu", "3a", 0, 0, 0], ["Ga", "3b", 0, 0, 0.5], ["O", "6c", 0, 0, 0.1079]], "relaxed_in": "r²SCAN", "starting_structure": "a calculated one from the Materials Project"}, "notes_on_the_results": {"notes": ["Electronic permittivity ε∞, with the ions held: 5.94 in the plane of a and b and 4.53 along c, with a mean of 5.47. Well below the gap and above the vibrations, the mean gives a refractive index of 2.339, and the birefringence is 0.308, with the lower index for a field along c.", "Born charges in e, as means over directions: Cu +1.00 (principal values +0.70, +0.70 and +1.60), Ga +3.21 (principal values +2.80, +3.42 and +3.42), O −2.11.", "Static permittivity, with the ions free and the cell held: 11.3 in the plane of a and b and 6.95 along c, with a mean of 9.83. Of the 4.36 that the ions add to the mean, 3.54 comes from the vibration at 387 cm⁻¹ (kinetic energy 76% O and 23% Ga) and 0.71 from that at 622 cm⁻¹ (80% O and 14% Cu). The polar vibrations' mean frequency, weighted by what each adds and taken over inverse squares, is 407 cm⁻¹.", "Optical vibrations at Γ, without the longitudinal shift, in cm⁻¹: 133* (×2), 349*, 371 (×2), 387* (×2), 622*, 725. Those marked * are infrared-active. The lowest one's kinetic energy is 60% Cu and 35% Ga, and the highest one's 100% O. With the field that a long polar wave brings, the highest frequency in any direction is 755 cm⁻¹, and that vibration's kinetic energy is 81% O and 10% Cu."]}, "run_times": {"this_calculation": ["Our DFT code, r²SCAN DFPT Γ-point phonons, permittivity and Born charges with their ground state (4 atoms, 432 k-points, further k-points of its own for the field's response): 21 s on 4 vCPUs (AMD EPYC)."]}}